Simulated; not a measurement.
{"formula": "Mg12Ga6Al", "space_group": "R-3", "property": "relaxed structure and formation energy", "method": {"name": "r²SCAN", "program": "dft", "known_error": "On alloys and other crystals with few anions or none in our tests, it missed measured formation enthalpies by 0.05 eV per atom and volumes by 1.5% on average. Its competing phases and elements may have used any of our builds. Put on one zero, their energies agreed within 0.13 meV per atom in nine of ten, but about one magnetic run in fifty ended in another state."}, "notes": ["A learned potential took the relaxation's first steps, and DFT finished it. No distortion of lower symmetry was looked for, except any that an order of spins or orbitals brings, so the crystal may be unstable against one.", "The hull is built from a list of measured and predicted phases of these elements, in the same method. Most of those were relaxed by a learned potential and then loosely by DFT, which in a few left the potential's cell as it was.", "The states at the Fermi level are averaged over about 0.1 eV.", "A label such as Mg1 counts that element's sites, in the structure's order.", "The formation energy is relative to hcp Mg, α-Ga and fcc Al.", "Our list of phases has no other structure of this formula, so none was compared."], "values": {"formation_energy_eV_per_atom": -0.058, "energy_above_hull_meV_per_atom": 88, "cohesive_energy_eV_per_atom": 2.22, "band_gap_eV": 0.0, "states_at_fermi_level_per_eV_per_atom": 0.36, "unenhanced_sommerfeld_coefficient_mJ_per_K2_per_mol_of_atoms": 0.85, "density_g_per_cm3": 3.28, "volume_Å3_per_atom": 19.65, "magnetic_order": "none", "dimensions_of_bonding": 3, "is_polar": false, "nearest_neighbours_Å": {"Mg–Ga": 2.89, "Mg–Al": 3.06}, "neighbours": {"Mg1": "4 Ga at 2.92 to 3.06 Å, 7 Mg at 2.97 to 3.17 Å and 1 Al at 3.07 Å [cuboctahedron]", "Mg2": "5 Ga at 2.89 to 3.14 Å, 6 Mg at 2.97 to 3.17 Å and 1 Al at 3.06 Å [cuboctahedron]", "Ga": "9 Mg at 2.89 to 3.14 Å and 3 Ga (2 at 3.03 and 1 at 3.20 Å) [cuboctahedron]", "Al": "12 Mg (6 at 3.06 and 6 at 3.07 Å) [cuboctahedron]"}, "lowest_mixture_of_other_formulas": [{"formula": "Mg2Ga", "space_group": "P-62c", "share_of_atoms": 0.947, "formation_energy_eV_per_atom": -0.154, "structure_is_from": "the Materials Project"}, {"formula": "Al", "share_of_atoms": 0.053}], "energy_above_that_mixture_meV_per_atom": 88}, "structure": {"cell": {"a": 13.122, "c": 7.511}, "sites": [["Mg", "18f", 0.0072, 0.1384, 0.6659], ["Mg", "18f", 0.0669, 0.5664, 0.6691], ["Ga", "18f", 0.0264, 0.2753, 0.3364], ["Al", "3a", 0, 0, 0]], "relaxed_in": "r²SCAN", "before_relaxation": {"source": "a calculated one from the Alexandria database", "space_group": "R-3", "cell": {"a": 13.227, "c": 7.598}, "sites": [["Mg", "18f", 0.0093, 0.139, 0.6664], ["Mg", "18f", 0.0679, 0.5653, 0.6691], ["Ga", "18f", 0.0275, 0.2764, 0.3368], ["Al", "3a", 0, 0, 0]]}}, "notes_on_the_results": {"notes": ["No moments survive from a start with parallel spins."]}, "run_times": {"relaxation_and_ground_state": ["The learned potential PET-MAD, first guess at the structure, which DFT may not use (19 atoms): 19 s on 4 vCPUs (Intel Xeon).", "r²SCAN single point (19 atoms, 3×3×3 k-mesh, spin-polarised): 37 s on 4 vCPUs (Intel Xeon).", "r²SCAN single point, 3 runs (19 atoms): from 5 s (112 k-points, light settings) to 12 s (256 k-points) on 16 vCPUs, summing to 26 s.", "r²SCAN relaxation, 2 runs (19 atoms, 4 steps): 6 s (5×5×5 k-mesh) and 24 s (256 k-points) on 16 vCPUs.", "r²SCAN single point with band energies (19 atoms, 135 k-points, bands at 112 k-points): 20 s on 16 vCPUs (AMD EPYC).", "Together these used 24 vCPU-minutes."]}}